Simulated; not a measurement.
{"formula": "ScZrCuZn", "space_group": "F-43m", "property": "magnetic ground state among collinear orders", "method": {"name": "r²SCAN", "program": "dft", "known_error": "On metals with no moment on V to Ni or in an f shell in our tests, it told rightly whether a magnet has a net moment or is an antiferromagnet in 4 of 7, gave moments to 7 of 18 that have no magnetic order, and made weak magnets' moments several times too large. Its competing phases and elements may have used any of our builds. Put on one zero, their energies agreed within 0.13 meV per atom in nine of ten, but about one magnetic run in fifty ended in another state."}, "notes": ["The moments are spins alone, and a site's is that within a sphere whose radius is about 0.4 of its atom's shortest bond.", "The polarisation is averaged over about 0.1 eV.", "r²SCAN can give a metal moments that are too large, or that the real one lacks, and can choose the wrong order."], "caution": "Some of these results are doubtful; see the notes after them.", "values": {"magnetic_order": "ferromagnetic", "kind_of_order_is_decided_in_this_method": true, "net_moment_μB_per_formula_unit": 1.09, "magnetisation_T": 0.18, "site_moments_μB": {"Sc": 0.25, "Zr": 0.35, "Cu": 0.08}, "spin_polarisation_at_fermi_level_percent": 5, "list_of_orders": [{"order": "parallel spins", "energy_meV_per_magnetic_atom": 0}, {"order": "spins opposed in 1/6 of the Sc–Zr pairs at 3.29 Å and 1/3 of the Zr–Zr pairs at 4.65 Å", "energy_meV_per_magnetic_atom": 9.6}, {"order": "spins opposed in 1/3 of the Sc–Zr pairs at 3.29 Å and 2/3 of the Zr–Zr pairs at 4.65 Å (0.1 μB on Sc and 0.2 μB on Zr)", "energy_meV_per_magnetic_atom": 20}]}, "structure": {"cell": {"a": 6.579}, "sites": [["Sc", "4a", 0, 0, 0], ["Zr", "4b", 0.5, 0.5, 0.5], ["Cu", "4c", 0.25, 0.25, 0.25], ["Zn", "4d", 0.75, 0.75, 0.75]], "relaxed_in": "r²SCAN", "starting_structure": "a calculated one from the Alexandria database"}, "ground_state": {"method": "r²SCAN", "program": "dft", "energy_above_hull_meV_per_atom": 54}, "notes_on_the_results": {"notes": ["By their coarse meshes of k-points, the list's energies can be several meV off.", "This is the lowest state found from eight collinear starts. The list's distances and energies, per Sc or Zr atom, are from rougher runs with fewer k-points, on the structure relaxed from parallel spins. With the two compared states relaxed and with the full k-points, the best other state of short period (spins opposed in 1/3 of the Sc–Zr pairs at 3.29 Å and 2/3 of Zr–Zr at 4.65 Å) lies 19.6 meV per Sc or Zr atom higher. An order that turns over less often, as with two layers up and two down, or unevenly, as with one spin in four, lies closer to parallel spins, at +9.4 meV per Sc or Zr atom with the full k-points, but isn't counted as the best other state. The list leaves out further states, from +22 up."]}}